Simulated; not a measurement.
{"formula": "MnNi", "space_group": "Pm-3m", "property": "optical response and colour of a metal", "method": {"name": "r²SCAN", "program": "dft", "known_error": "In our tests on 21 metals, its reflectance near 633 nm missed the measured one by 4 percentage points in the median, but by 19 to 28 in copper, TiN and AuAl₂, and in an earlier test by 38 in VN."}, "notes": ["The spectrum is that of independent particles, without local fields or spin–orbit coupling. The free electrons' damping isn't calculated, but taken as 0.1 eV. The transitions between bands are smeared by 0.1 eV, and their lifetimes, which would smooth peaks and dips, are left out.", "A reflectance is a flat surface's at normal incidence, and the colour is that of its mirror reflection in daylight. They and ε are means over polarisations. The film is free-standing and has that mean ε, and the sunlight is AM1.5G. The sphere is far smaller than the wavelength, and a value for a range is a mean over photon energy. The dip is the lowest clear local minimum from 390 to 750 nm, and its place is only rough.", "These are the figures of the magnetic order that is given, and can change much with that order. The plasma energy and colour can be far off if the moments are false.", "The lowest plasmon is taken as the first energy at which ε₁ rises through zero with an ε₂ under 2, or under 5 if that zero is sharp. The strongest peak of energy loss can lie far higher.", "The remaining notes are on the crystal's structure and ground state.", "r²SCAN can give a metal moments that are too large, or that the real one lacks, and can choose the wrong order.", "r²SCAN's large moments on Mn made several metals' volumes over 5% too large in our tests."], "values": {"unscreened_plasma_energy_of_free_electrons_eV": 6.28, "lowest_plasmon_eV": 7.68, "interband_onset_eV": null, "reflectance_percent": {"450 nm": 36, "550 nm": 48, "633 nm": 52, "650 nm": 53}, "permittivity_at_633_nm": {"ε1": -2.4, "ε2": 15}, "dip_in_reflectance": {"wavelength_nm": 460, "reflectance_percent": 36}, "interband_ε2": {"0.5 eV": 22, "0.75 eV": 4.1, "1 eV": 5.8, "1.25 eV": 9.6, "1.5 eV": 16, "2 eV": 14, "3 eV": 10, "5 eV": 7.5}, "plasmonic_quality_−ε1/ε2_at_633_nm": 0.16, "colour_CIELAB": {"L*": 74, "a*": 1, "b*": 12, "C*": 12}, "sunlight_absorbed_by_an_opaque_piece_percent": 43, "daylight_through_a_10_nm_film_percent": 35, "absorption_of_a_small_sphere_in_water_um2_per_um3": {"400 to 700 nm": 19, "700 to 1350 nm": 8.3}, "mean_interband_ε2_from_800_to_2500_nm": 9.1}, "structure": {"cell": {"a": 2.921}, "sites": [["Mn", "1a", 0, 0, 0], ["Ni", "1b", 0.5, 0.5, 0.5]], "relaxed_in": "r²SCAN", "starting_structure": "a calculated one from the Materials Project"}, "ground_state": {"method": "r²SCAN", "program": "dft", "energy_above_hull_meV_per_atom": 0, "magnetic_order": "ferromagnetic"}, "notes_on_the_results": {"notes": ["The mean ε₁ first rises through zero at 2.47 eV, but with an ε₂ of 9.8 that is too damped to count as a plasmon. The lowest zero that is sharp, or has little loss, is the plasmon at 7.68 eV.", "Up to 8 eV, the mean ε₂ of the transitions between bands has local peaks of 17 at 1.6 eV, 17 at 3.6 eV and 19 at 4.2 eV. It is already over 1 at 0.3 eV, the lowest energy that is looked at, so no onset is given. A clear window, in which it stays under 1 just above the plasmon, is looked for only where the plasmon lies under 5 eV.", "Between 0.5 and 5 eV, a small sphere of it in water absorbs with its most prominent peak at 2.52 eV, where its cross-section for each volume is 24 μm² per μm³ and ε is 0.58 + 9.3i. By 5 eV that cross-section has risen further, to 61. The sphere's plasmon needs ε₁ near −3.5 and a small ε₂."]}, "run_times": {"this_property": ["r²SCAN single point with independent-particle optics (2 atoms, 8,788 k-points, 19 empty bands, spin-polarised): 5.0 min on 4 vCPUs (Intel Xeon)."]}}